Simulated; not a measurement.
{"material": "amorphous Zr₂₈Hf₂₇La₂₃Ti₂₂ oxide", "nominal_atomic_percent": {"Hf": 9.36, "La": 7.97, "O": 65.34, "Ti": 7.63, "Zr": 9.71}, "how_its_cells_were_made": "The learned potential PET-MAD-S 1.6 cooled 6 melts of about 100 atoms (starting temperature 4200 to 4500 K) at 94 to 280 K/ps, with its pressure corrected to DFT's, to 45% of their starting temperature, and then to 300 K in a few ps. VASP, in r²SCAN+rVV10 without spin, then relaxed each glass's atoms and volume at 0 K. Springs kept the hot anions from pairing. So fast a quench leaves more disorder than a real glass has, and the composition may really crystallise or unmix.", "cell": "Number 6 of 6. One cell's values scatter about the glass's.", "atoms_in_the_cell": {"Hf": 9, "La": 8, "O": 64, "Ti": 8, "Zr": 9}, "structure": {"method": "A learned potential's quench, last relaxed in r²SCAN+rVV10 by our DFT code.", "cubic_cell_side_angstrom": 10.749, "positions_angstrom": {"Hf": [[8.67, 0.2, 2.68], [2.09, 1.44, 9.62], [9.51, 1.38, 9.81], [0.63, 2.73, 1.29], [0.7, 9.86, 7.06], [9.35, 7.9, 1.16], [2.79, 9.82, 4.68], [1.53, 6.27, 0.31], [5.46, 6.66, 0.79]], "La": [[5.84, 2.04, 8.53], [7.43, 3.14, 1.34], [2.9, 2.63, 5.8], [3.56, 9.01, 8.91], [9.06, 8.3, 5.0], [3.69, 3.94, 2.65], [10.55, 4.75, 3.94], [6.53, 4.13, 5.14]], "O": [[3.42, 6.21, 1.49], [2.98, 10.63, 0.18], [1.54, 2.84, 3.75], [9.54, 2.97, 0.31], [7.13, 0.61, 6.09], [10.23, 2.76, 5.42], [1.78, 2.45, 7.8], [9.43, 8.88, 7.23], [7.35, 1.65, 3.24], [7.24, 3.74, 9.59], [0.42, 0.78, 0.06], [7.53, 6.77, 0.98], [6.64, 5.39, 7.21], [4.99, 9.36, 4.42], [1.53, 0.09, 3.18], [4.41, 6.99, 7.17], [4.67, 5.44, 4.72], [5.13, 2.7, 1.35], [6.34, 8.74, 8.94], [1.9, 5.77, 4.05], [9.59, 2.94, 8.34], [2.08, 5.09, 6.89], [5.7, 0.53, 10.45], [7.91, 6.51, 8.93], [10.21, 9.6, 1.9], [3.16, 7.69, 4.71], [7.73, 0.35, 8.71], [1.04, 3.18, 10.05], [5.1, 6.25, 9.55], [5.44, 8.68, 0.68], [5.97, 5.06, 1.97], [2.68, 9.11, 6.63], [5.08, 0.17, 2.37], [7.26, 9.84, 3.82], [3.03, 8.95, 2.63], [4.55, 3.61, 7.26], [7.18, 6.52, 4.65], [6.69, 8.22, 6.54], [8.27, 0.75, 0.59], [10.22, 0.6, 7.86], [5.62, 7.38, 2.89], [7.64, 3.1, 6.94], [7.67, 9.28, 1.64], [4.99, 2.68, 4.28], [8.99, 8.84, 10.07], [9.91, 5.41, 8.11], [2.28, 5.36, 9.43], [10.11, 1.77, 2.62], [9.15, 6.95, 2.96], [2.07, 8.18, 10.63], [1.36, 0.57, 5.7], [3.91, 2.12, 9.73], [0.99, 7.49, 2.06], [0.71, 8.79, 5.17], [3.9, 0.65, 5.21], [10.38, 6.7, 10.59], [2.58, 2.16, 1.24], [10.45, 6.38, 5.55], [0.92, 7.77, 7.88], [1.87, 10.51, 8.57], [9.58, 0.24, 4.68], [5.13, 10.58, 7.64], [8.2, 4.48, 3.22], [0.98, 4.69, 1.62]], "Ti": [[5.85, 9.21, 2.57], [7.45, 6.12, 2.85], [6.73, 9.97, 7.39], [6.37, 6.99, 8.11], [4.33, 1.19, 0.79], [8.16, 4.48, 8.26], [0.45, 1.27, 4.17], [2.55, 7.12, 2.96]], "Zr": [[9.76, 7.47, 8.67], [1.57, 9.65, 1.37], [0.73, 4.08, 8.33], [3.84, 5.27, 8.04], [7.12, 9.87, 10.49], [5.8, 0.69, 4.37], [9.07, 1.61, 6.53], [5.23, 7.31, 5.11], [1.57, 7.02, 5.98]]}}, "density": {"method": "The volume that VASP's r²SCAN+rVV10 gave after the learned potential's quench.", "known_error": "It was 4% from the measured density (root mean square) in 45 oxide glasses and dense films.", "g_per_cm3": 6.61}, "thermal_conductivity": {"method": "Calculated by the harmonic theory of Allen and Feldman, in r²SCAN+rVV10 without spin, by our plane-wave PAW DFT code. That relaxed the cell's atoms again at its volume, to 0.003 eV/Å, and found its force constants by perturbation theory, at 500 eV and Γ. They were interpolated to 4×4×4 wavevectors, with the long-ranged forces of the Born charges. A mode's diffusivity sums its couplings to the others by the heat flux, and we gave that sum's delta function a Gaussian's standard deviation of 1.1 meV, which is four spacings of the lower half of the modes. The modes have Bose–Einstein statistics, and the structure is frozen at every temperature. Anharmonicity, the long free paths of sound waves, any electrons' heat and a film's interfaces are left out.", "known_error": "It usually reads low, and it failed its check on films. For about 55 bulk oxide glasses at room temperature, it gave a median 0.8 of the measured value, and 0.65 to 1.1 for eight in ten. About a quarter of those were measured as diffusivities, which we multiplied by our own heat capacities. For 19 oxide and nitride films the median was 0.8 too, but that range was 0.5 to 1.6, and it predicted the changes between one laboratory's films no better than assuming none. In–Zn and In–Ga–Zn oxides read 0.45 to 0.75, and no oxide of Hf or Zr could be checked. Other temperatures are nearly unchecked, and the cold values can be much lower still, as Si₃N₄'s was at 100 K.", "at_300_k_w_per_m_k": 0.847, "along_x_y_and_z_at_300_k_w_per_m_k": [0.847, 0.868, 0.825], "by_temperature_w_per_m_k": {"100 K": 0.401, "150 K": 0.567, "200 K": 0.693, "250 K": 0.783, "300 K": 0.847, "400 K": 0.926, "500 K": 0.969, "600 K": 0.995}}, "dielectric_response": {"method": "Perturbation theory in r²SCAN+rVV10 by our DFT code, on a shifted 2×2×2 mesh, with the ions' part from the harmonic modes at Γ. One soft mode can dominate that part in a cell.", "known_error": "These weren't themselves checked against measurements. In 356 oxide cells both constants were a median 2% above those of a method in VASP, whose static constant erred by about 25% against measured oxides. That one was 1.6 to 1.8 times too high for five of nine films with much La or Zr, and only 0.4 to 0.6 of the four highest measured constants, those of Nb₂O₅, SrTa₂O₆, LaLuO₃ and a bismuth borate.", "electronic_dielectric_constant": 4.75, "static_dielectric_constant": 23.1, "mean_born_charges_e": {"Hf": 4.97, "La": 4.38, "O": -2.56, "Ti": 4.66, "Zr": 5.16}}, "notes_on_the_results": {"remarks": ["1 of the 6 melts showed Bragg peaks at first, and ended amorphous only when cooled again, faster."]}, "run_times": ["r²SCAN+rVV10 relaxation, perturbation theory with a field and Allen–Feldman sums in our DFT code (98 atoms): 684 s on 16 vCPUs (AMD EPYC)."]}